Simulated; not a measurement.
{"material": "amorphous Si₄₇B₂₉Al₁₆Ge₈ oxide", "family": "silicate glasses and oxynitrides", "design": {"base": "Si", "second": "Al", "second_percent": 16, "third": "Ge", "third_percent": 8, "fourth": "B", "fourth_percent": 29, "nitrogen": 0}, "nominal_atomic_percent": {"Al": 5.77, "B": 10.45, "Ge": 2.88, "O": 63.96, "Si": 16.94}, "method": "The learned potential PET-MAD-S 1.6 cooled 6 melts of about 100 atoms (starting temperature 4000 to 4500 K) at 110 to 120 K/ps, with its pressure corrected to DFT's, to 45% of their starting temperature, and then to 300 K in a few ps. r²SCAN+rVV10 then relaxed each glass's atoms and volume at 0 K. Springs kept the hot anions from pairing. So fast a quench leaves more disorder than a real glass has, and the composition may really crystallise or unmix. VASP then calculated the cells in r²SCAN+rVV10 at one k-point, without spin. A cell counts as relaxed if no force is over 0.15 eV/Å. A learned potential proposes how the ions follow a strain or a field, and directions in which it slides are pinned. That can leave one cell's modulus a fifth too high. The moduli are Voigt's averages, an upper bound. Neighbours are counted within 1.32 times the cation's usual distance to its three nearest anions, and their means are over the cations. The mean bond length averages each kind of bond's median. The formation energy is from the elements' crystals and molecules, whose runs had their own cutoff and k-meshes, with no correction. The electrons' responses are plain r²SCAN's. The spectrum is of independent electrons on a finer mesh, with the empty bands raised by HSE06's shift. Tauc's line is fitted where α is 30,000 to 200,000 per cm, and no gap is given where it ends well below the cells' lowest transitions. The index is at 633 nm, from ε∞ in a finite field, with that spectrum's dispersion.", "check_against_measurements": {"summary": "Against measurements on dense films and bulk glasses of oxides and oxynitrides, this method's mean error, and its root-mean-square error in a change, were: density 1% low and 5% (45 cases); Young's modulus 18% low and 21% (29 cases); index 1% high and 3% (34 cases); dielectric constant κ 3% low and 37% (76 cases); Tauc gap 13% low and 23% (31 cases, and 1 with no value). Over amorphous materials of all sorts, they were 1% high and 2% for 50 bond lengths, and 1% high and 13% for 53 coordination numbers. No formation energy or thermal conductivity was compared.", "properties": {"density": {"bar": "met", "least_change_taken_as_resolved": "12%"}, "Young's modulus": {"bar": "missed, with an error in a change of 21% (23% among films), against a bar of 11% and 64% for predicting no change", "least_change_taken_as_resolved": "26%"}, "refractive index": {"bar": "missed, with an error in a change of 4.1% among films, against a bar of 3.5% and 19% for predicting no change", "least_change_taken_as_resolved": "7%"}, "dielectric constant κ": {"bar": "missed, with an error in a change of 37% (45% among films), against a bar of 15% and 90% for predicting no change", "least_change_taken_as_resolved": "57%"}, "Tauc gap": {"bar": "missed, with an error in a change of 23%, against a bar of 9% and 39% for predicting no change", "least_change_taken_as_resolved": "26%"}, "mean bond length": {"bar": "missed, with an error in a change of 2.7% among films, against a bar of 2% and 22% for predicting no change", "least_change_taken_as_resolved": "4%"}, "mean coordination number": {"bar": "missed, with an error in a change of 13% (15% among films), against a bar of 10% and 69% for predicting no change", "least_change_taken_as_resolved": "17%"}}}, "density_g_per_cm3": {"mean": 2.307, "standard_error": 0.039, "cells": 6}, "youngs_modulus_gpa": {"mean": 56.871, "standard_error": 3.043, "cells": 6}, "refractive_index": {"mean": 1.493, "standard_error": 0.012, "cells": 4}, "static_dielectric_constant": {"mean": 4.252, "standard_error": 0.167, "cells": 4}, "tauc_gap_ev": {"mean": 6.182, "standard_error": 0.081, "cells": 4}, "mean_coordination": {"mean": 3.774, "standard_error": 0.015, "cells": 6}, "mean_bond_length_angstrom": {"mean": 1.598, "standard_error": 0.002, "cells": 6}, "formation_energy_ev_per_atom": {"mean": -2.762, "standard_error": 0.009, "cells": 6}, "reuss_lower_bound_on_youngs_modulus_gpa": 48.311, "neighbours": {"Al": {"O": {"number": 4.2, "median_distance_angstrom": 1.768}}, "B": {"O": {"number": 3.063, "median_distance_angstrom": 1.368}}, "Ge": {"O": {"number": 4.118, "median_distance_angstrom": 1.748}}, "O": {"Al": {"number": 0.382, "median_distance_angstrom": 1.768}, "B": {"number": 0.501, "median_distance_angstrom": 1.368}, "Ge": {"number": 0.182, "median_distance_angstrom": 1.748}, "Si": {"number": 1.062, "median_distance_angstrom": 1.619}}, "Si": {"O": {"number": 4.01, "median_distance_angstrom": 1.619}}}, "spectrum": {"note": "Near and below the gap it includes the defect states that so fast a quench leaves.", "photon_energy_ev": [5.2, 5.7, 6.2, 6.7, 7.2, 7.7, 8.2, 8.7, 9.2], "epsilon_2": [0.0, 0.0, 0.005, 0.048, 0.098, 0.221, 0.321, 0.463, 0.618]}, "notes_on_the_results": {"remarks": ["HSE06's highest filled and lowest empty levels at Γ, which may be a defect's, lie 5.98, 6.41, 6.12, 6.14 eV apart in the cells. It puts the six levels on each side of the gap 1.23 eV further apart, on average, than r²SCAN does.", "Tauc's line is fitted to the cells' mean r²SCAN spectrum of independent electrons, raised by that much, where α is 30,000 to 200,000 cm⁻¹. α first reaches 10,000 cm⁻¹ at 6.75 eV and 100,000 cm⁻¹ at 8.60 eV.", "The cells' own indices are 1.520, 1.495, 1.498, 1.460, and those cells' mean density is 2.330 g/cm³."]}, "run_times": ["melt and quench on the learned potential PET-MAD-S 1.6 (with VASP's single points, to correct its pressure), 6 runs (100 to 102 atoms): 5,191 to 8,632 s each on 4 vCPUs (AMD EPYC, Intel Xeon).", "r²SCAN+rVV10 relaxation in VASP, 6 runs (100 to 102 atoms): 472 to 1,963 s each on 16 vCPUs (AMD EPYC, Intel Xeon).", "r²SCAN response to a field in VASP, 4 runs (100 atoms): 874 to 2,073 s each on 16 vCPUs (AMD EPYC, Intel Xeon).", "r²SCAN+rVV10 force constants in VASP, 4 runs (100 atoms): 858 to 1,529 s each on 16 vCPUs (AMD EPYC, Intel Xeon).", "r²SCAN+rVV10 elastic constants in VASP, 6 runs (100 to 102 atoms): 1,426 to 2,261 s each on 16 vCPUs (AMD EPYC, Intel Xeon).", "HSE06 levels in VASP, 4 runs (100 atoms): 130 to 187 s each on 16 vCPUs (AMD EPYC, Intel Xeon).", "r²SCAN optical spectrum in VASP, 4 runs (100 atoms): 349 to 719 s each on 16 vCPUs (AMD EPYC, Intel Xeon).", "r²SCAN response to a field in VASP (again, by damped steps, as the Born charges had missed their sum rule), 2 runs (100 atoms): 1,639 to 2,080 s each on 16 vCPUs (AMD EPYC)."]}